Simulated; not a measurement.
{"material": "amorphous SiO₂/largely crystalline HfO₂ with an oxide layer of 75% Nd and 25% Sr", "family": "dipole layers between amorphous silica and largely crystalline hafnia", "design": {"dopant": "Nd", "codopant": "Sr", "share": 25}, "added_cations_1e14_per_cm2": {"Nd": 5.44, "Sr": 1.81}, "method": "Learned potentials made this structure. NEP89 quenched the two films, and PET-MAD relaxed them, and then, with every mass set to 25 u, melted the middle of the stack at 5000 K, held it at 3200 K for 4.5 ps, cooled it to 1400 K in 9 ps and then to 100 K, and relaxed it. r²SCAN in our DFT code at 500 eV (PAW, Γ point, dipole correction) then relaxed it for up to 12 steps, towards 0.12 eV/Å. Atoms tagged 0 stayed where the potentials put them, and those tagged 2 moved as one body. The undoped stacks' and crystalline oxides' values were calculated beforehand in our DFT code, with the same PAW files. A threshold shift is the vacuum step of a blank, which is the same stack with a layer of HfO₂, less this stack's. The learned potential is poor for open 4f shells, so it melted La in place of Nd, and only the DFT relaxation tells the two apart. There Nd is trivalent, with its 4f electrons held in the core, so their levels are left out of the gap.", "check_against_measurements": "This method missed its check: for six elements, differences between mean shifts were 0.32 V off, where 0.25 was allowed and predicting no change gives 0.44. That supports a large change's direction, and not its size. The other quantities are unchecked. No measured shift was compared for Nd. Measured with Sr alone, in other stacks: the most negative of five caps of unknown dose (Kirsch et al., Applied Physics Letters, 2008), whose shifts were 0.25 to 0.6 V in size (Sivasubramani et al., VLSI Symposium 2007).", "limits": "There is no silicon channel, gate metal or fixed charge, and the layer was put at the interface by hand. The potentials have no explicit long-range electrostatics. PET-MAD's energies favour large dipoles more than r²SCAN's do, so it probably exaggerates differences between layers. The slab's free faces can set its gap. The melt's height is fixed by an assumed volume for each oxide, which the added thickness mostly repeats.", "note": "This is one small glass. Its step scatters from glass to glass by 0.6 to 1.2 V, depending on the layer, so only the mean of many is a prediction. A state's shares are as our DFT code divides it among the atoms, and another division would give other shares.", "caution": "Some of these results are doubtful; see the notes after them.", "zero_of_the_shifts": "The blank only adds HfO₂ to HfO₂, which should shift nothing, yet its vacuum step lies 0.26 ± 0.05 V from that of the stack with no layer, for an unknown cause. So the zero of these shifts is unsure by about that much, and those from the blank were mostly more negative than the measured ones.", "threshold_shift_of_all_cells_V": {"mean": -0.916, "standard_error": 0.079, "cells": 127, "mean_from_the_stack_with_no_layer": -0.652}, "r2SCAN": {"vacuum_step_hafnia_less_silica_eV": -0.359, "slab_gap_eV": 4.113, "highest_filled_state_shares": {"O": 0.95, "Si": 0.01, "Hf": 0.03, "Nd": 0.0, "Sr": 0.01}, "lowest_empty_state_shares": {"O": 0.42, "Si": 0.02, "Hf": 0.54, "Nd": 0.01, "Sr": 0.0}, "threshold_shift_V": -0.936, "largest_force_left_eV_per_angstrom": 0.108, "dopants": {"Nd": {"effective_coordination_number": 5.83, "oxygen_bond_angstrom": 2.406, "share_of_its_oxygens_on_Si": 0.64, "share_of_its_oxygens_on_Hf": 0.41}, "Sr": {"effective_coordination_number": 4.56, "oxygen_bond_angstrom": 2.519, "share_of_its_oxygens_on_Si": 0.57, "share_of_its_oxygens_on_Hf": 0.57}}, "Si_O_Si_bridges": 39, "oxygens_on_one_Si": 18, "O_O_bonds": 0}, "structure_from_the_learned_potentials": {"cell_angstrom": [10.5, 10.5, 29.0], "elements": "O O Si O O O O Si O O O Si O O O Si O Si Si O O O O O O O Si O Si Si O O O Si O O Si O Si O Si O O O O Si O O Si O Si O O O O Si O O Si O O Si Si O O Si Si O Si Si O O O O Hf O O O O O O O O O Hf Hf O Hf Hf O O Hf O Hf O O O Hf O Hf Hf O O O O O O Hf Hf O O O Hf Hf O O Hf O Hf O O Hf O O O Hf O O O O Hf Hf O Hf O O O Hf O O O O Hf Hf Nd O Nd O Sr Sr O O O O O O O Nd Nd O Nd O Nd", "tags": "1000100110000110010010110010011010101111100110011111001110000100111100112212111222122212111221121121212122212211121212112222122111122211211121211111111111111111111", "positions_angstrom": [[6.506, 9.095, 9.699], [10.329, 9.98, 5.277], [3.38, 1.358, 5.98], [6.757, 5.049, 8.174], [0.58, 9.964, 9.928], [6.169, 8.656, 5.477], [4.841, 9.188, 7.659], [6.419, 1.14, 16.367], [2.908, 7.024, 19.637], [3.032, 5.545, 5.052], [8.821, 7.913, 5.353], [7.364, 7.682, 6.02], [7.902, 3.769, 6.205], [8.178, 6.931, 9.905], [2.908, 2.308, 10.014], [0.332, 0.782, 6.095], [10.494, 8.426, 7.385], [4.102, 2.074, 8.996], [10.331, 9.633, 8.474], [9.469, 2.91, 8.201], [9.27, 4.475, 10.461], [4.723, 3.605, 8.801], [3.287, 6.91, 11.889], [5.006, 0.756, 9.445], [10.488, 4.592, 6.497], [1.016, 7.548, 5.086], [10.215, 3.419, 9.538], [3.54, 8.05, 5.714], [9.413, 3.357, 6.64], [4.44, 7.274, 10.872], [5.626, 5.23, 13.332], [0.295, 0.471, 7.699], [10.477, 2.145, 10.525], [10.304, 8.426, 5.755], [5.859, 7.326, 11.717], [1.853, 0.997, 5.66], [0.392, 0.56, 11.168], [8.049, 5.924, 12.272], [2.802, 2.204, 11.642], [4.258, 1.827, 12.254], [2.387, 2.643, 15.234], [9.912, 2.078, 5.773], [6.963, 6.157, 5.717], [6.634, 4.639, 10.567], [0.873, 4.448, 8.974], [3.625, 4.202, 5.818], [1.872, 6.428, 7.217], [3.398, 8.433, 15.817], [7.75, 8.294, 9.106], [4.099, 8.734, 10.172], [5.602, 4.857, 9.305], [1.875, 0.849, 11.83], [3.558, 1.579, 7.587], [3.666, 2.724, 5.128], [4.701, 6.153, 9.656], [5.063, 9.634, 9.21], [3.247, 5.556, 15.959], [4.324, 0.111, 5.513], [2.386, 6.914, 5.734], [5.187, 4.408, 6.186], [7.48, 7.823, 7.62], [8.012, 5.519, 10.68], [4.714, 9.126, 6.058], [2.556, 3.998, 7.042], [9.973, 0.105, 12.395], [6.547, 6.507, 12.963], [4.588, 5.48, 16.832], [2.082, 3.558, 12.162], [6.7, 4.818, 6.563], [1.29, 4.928, 7.453], [1.85, 1.178, 14.825], [8.848, 9.452, 9.052], [6.398, 5.748, 23.884], [1.148, 8.502, 22.123], [2.983, 8.232, 17.698], [1.14, 5.775, 21.932], [1.477, 9.658, 18.019], [4.443, 4.475, 18.145], [8.882, 5.137, 14.821], [4.652, 8.504, 22.111], [4.65, 0.529, 21.926], [6.398, 0.498, 23.879], [6.529, 2.702, 15.906], [2.896, 5.75, 23.878], [9.901, 9.622, 22.421], [8.146, 1.785, 23.516], [2.933, 4.608, 20.282], [8.147, 7.034, 23.513], [1.036, 0.182, 19.717], [4.01, 1.887, 19.422], [6.06, 5.392, 16.172], [4.648, 1.787, 23.51], [4.647, 3.253, 22.121], [4.73, 0.142, 19.672], [8.336, 9.0, 18.1], [9.898, 8.187, 23.948], [1.022, 7.196, 17.856], [10.051, 2.967, 18.553], [6.396, 8.19, 23.935], [4.663, 5.86, 19.748], [4.648, 7.039, 23.505], [4.694, 6.84, 17.786], [6.396, 2.939, 23.945], [6.228, 4.484, 20.308], [1.144, 3.25, 22.12], [9.895, 5.745, 23.884], [8.154, 8.499, 22.123], [8.179, 8.233, 19.937], [9.893, 4.369, 22.413], [9.894, 2.937, 23.941], [9.591, 6.85, 19.81], [9.912, 4.35, 20.279], [8.05, 5.132, 19.804], [2.894, 4.37, 22.413], [9.827, 9.651, 20.291], [2.901, 8.189, 23.934], [10.208, 8.795, 17.21], [9.901, 0.497, 23.892], [2.85, 3.217, 18.706], [1.073, 4.553, 18.356], [2.895, 2.938, 23.94], [2.901, 9.622, 22.41], [8.153, 0.523, 21.935], [4.649, 5.774, 21.928], [1.166, 3.654, 14.729], [1.146, 1.786, 23.512], [2.902, 0.498, 23.877], [6.076, 0.965, 17.983], [2.872, 9.943, 20.31], [6.703, 9.889, 20.148], [7.824, 4.284, 16.178], [6.398, 4.371, 22.415], [8.144, 3.246, 22.121], [1.145, 7.036, 23.512], [1.23, 2.152, 19.469], [9.605, 3.123, 16.591], [8.145, 5.774, 21.932], [1.098, 6.041, 19.717], [5.553, 0.327, 15.283], [9.973, 0.83, 18.26], [1.143, 0.527, 21.932], [10.32, 9.571, 15.417], [6.404, 9.622, 22.41], [7.983, 0.614, 18.696], [9.892, 1.244, 14.885], [3.781, 3.152, 14.574], [2.979, 5.341, 13.525], [6.748, 6.874, 19.695], [6.062, 8.384, 16.297], [3.4, 10.117, 14.06], [8.206, 2.534, 19.195], [4.483, 9.4, 18.199], [7.964, 0.592, 16.513], [9.539, 7.288, 16.13], [8.411, 2.655, 13.642], [2.461, 2.723, 16.847], [7.051, 7.55, 14.078], [0.519, 5.461, 16.189], [5.877, 2.84, 13.534], [8.497, 5.021, 17.9], [9.499, 7.824, 13.934], [0.655, 6.23, 13.75], [10.029, 4.133, 12.989]]}, "structure_after_r2SCAN": {"cell_angstrom": [10.5, 10.5, 29.0], "elements": "O O Si O O O O Si O O O Si O O O Si O Si Si O O O O O O O Si O Si Si O O O Si O O Si O Si O Si O O O O Si O O Si O Si O O O O Si O O Si O O Si Si O O Si Si O Si Si O O O O Hf O O O O O O O O O Hf Hf O Hf Hf O O Hf O Hf O O O Hf O Hf Hf O O O O O O Hf Hf O O O Hf Hf O O Hf O Hf O O Hf O O O Hf O O O O Hf Hf O Hf O O O Hf O O O O Hf Hf Nd O Nd O Sr Sr O O O O O O O Nd Nd O Nd O Nd", "tags": "1000100110000110010010110010011010101111100110011111001110000100111100112212111222122212111221121121212122212211121212112222122111122211211121211111111111111111111", "positions_angstrom": [[6.503, 9.059, 9.714], [10.329, 9.98, 5.277], [3.38, 1.358, 5.98], [6.757, 5.049, 8.174], [0.52, 9.99, 9.955], [6.169, 8.656, 5.477], [4.841, 9.188, 7.659], [6.368, 0.806, 16.307], [2.945, 6.654, 19.471], [3.032, 5.545, 5.052], [8.821, 7.913, 5.353], [7.364, 7.682, 6.02], [7.902, 3.769, 6.205], [8.195, 6.915, 9.916], [2.915, 2.26, 9.981], [0.332, 0.782, 6.095], [10.494, 8.426, 7.385], [4.13, 2.058, 8.991], [10.331, 9.633, 8.474], [9.469, 2.91, 8.201], [9.278, 4.465, 10.486], [4.723, 3.605, 8.801], [3.233, 6.843, 11.871], [5.039, 0.736, 9.413], [10.488, 4.592, 6.497], [1.016, 7.548, 5.086], [10.222, 3.459, 9.521], [3.54, 8.05, 5.714], [9.413, 3.357, 6.64], [4.389, 7.232, 10.868], [5.47, 5.059, 13.155], [0.295, 0.471, 7.699], [10.542, 2.199, 10.472], [10.304, 8.426, 5.755], [5.809, 7.262, 11.713], [1.853, 0.997, 5.66], [0.389, 0.653, 11.148], [7.982, 5.836, 12.287], [2.839, 2.125, 11.611], [4.299, 1.738, 12.179], [2.224, 2.345, 15.134], [9.912, 2.078, 5.773], [6.963, 6.157, 5.717], [6.642, 4.624, 10.538], [0.866, 4.495, 8.97], [3.625, 4.202, 5.818], [1.872, 6.428, 7.217], [3.408, 8.13, 15.659], [7.75, 8.277, 9.112], [4.087, 8.709, 10.173], [5.598, 4.856, 9.302], [1.895, 0.785, 11.778], [3.558, 1.579, 7.587], [3.666, 2.724, 5.128], [4.684, 6.147, 9.624], [5.063, 9.608, 9.221], [3.158, 5.278, 15.839], [4.324, 0.111, 5.513], [2.386, 6.914, 5.734], [5.187, 4.408, 6.186], [7.48, 7.823, 7.62], [8.008, 5.5, 10.685], [4.714, 9.126, 6.058], [2.556, 3.998, 7.042], [9.896, 0.496, 12.391], [6.423, 6.342, 12.924], [4.568, 5.102, 16.631], [2.105, 3.478, 12.109], [6.7, 4.818, 6.563], [1.29, 4.928, 7.453], [1.746, 0.854, 14.747], [8.838, 9.445, 9.024], [6.386, 5.42, 23.732], [1.136, 8.174, 21.971], [2.968, 7.827, 17.522], [1.128, 5.446, 21.78], [1.503, 9.312, 17.875], [4.392, 4.122, 17.962], [8.93, 5.001, 14.758], [4.64, 8.176, 21.959], [4.638, 0.201, 21.774], [6.386, 0.17, 23.727], [6.316, 2.377, 15.972], [2.883, 5.421, 23.725], [9.888, 9.294, 22.268], [8.134, 1.457, 23.364], [2.918, 4.252, 20.136], [8.135, 6.706, 23.361], [1.044, -0.156, 19.573], [3.96, 1.479, 19.171], [5.989, 4.889, 15.88], [4.636, 1.458, 23.358], [4.634, 2.924, 21.969], [4.714, -0.237, 19.541], [8.304, 8.681, 17.984], [9.886, 7.858, 23.796], [1.046, 6.854, 17.742], [10.045, 2.614, 18.412], [6.384, 7.861, 23.783], [4.688, 5.507, 19.569], [4.636, 6.711, 23.353], [4.746, 6.46, 17.575], [6.384, 2.611, 23.792], [6.219, 4.128, 20.143], [1.132, 2.922, 21.968], [9.883, 5.417, 23.732], [8.142, 8.171, 21.971], [8.153, 7.86, 19.805], [9.881, 4.04, 22.261], [9.882, 2.609, 23.789], [9.577, 6.502, 19.636], [9.896, 4.008, 20.136], [8.046, 4.758, 19.611], [2.882, 4.042, 22.261], [9.811, 9.32, 20.122], [2.889, 7.86, 23.782], [10.198, 8.517, 17.135], [9.889, 0.168, 23.74], [2.821, 2.879, 18.581], [1.033, 4.221, 18.244], [2.883, 2.61, 23.788], [2.889, 9.293, 22.257], [8.141, 0.195, 21.783], [4.637, 5.446, 21.776], [0.988, 3.306, 14.586], [1.134, 1.457, 23.36], [2.89, 0.169, 23.725], [6.071, 0.499, 17.911], [2.849, 9.6, 20.179], [6.685, 9.505, 20.044], [7.855, 3.808, 15.907], [6.386, 4.042, 22.263], [8.132, 2.917, 21.968], [1.133, 6.708, 23.36], [1.203, 1.809, 19.355], [9.646, 2.774, 16.437], [8.133, 5.445, 21.779], [1.104, 5.707, 19.584], [5.507, -0.009, 15.224], [9.974, 0.46, 18.087], [1.131, 0.199, 21.779], [10.144, 9.206, 15.289], [6.392, 9.293, 22.258], [7.994, 0.26, 18.615], [9.829, 0.929, 14.822], [3.607, 2.918, 14.524], [2.878, 5.194, 13.442], [6.731, 6.51, 19.516], [6.053, 8.158, 16.303], [3.414, 9.854, 14.001], [8.224, 2.165, 19.098], [4.451, 8.966, 18.131], [7.947, 0.353, 16.399], [9.518, 6.917, 16.236], [8.175, 2.659, 14.026], [2.262, 2.452, 16.74], [6.921, 7.286, 14.118], [0.484, 5.094, 16.158], [5.682, 2.742, 13.667], [8.464, 4.552, 17.718], [9.33, 7.309, 14.086], [0.629, 5.899, 13.653], [9.979, 3.918, 12.98]]}, "notes_on_the_results": {"known_limit": "Where our DFT code holds a lanthanide's 4f shell in the core, it uses pslibrary's PAW files with an added f projector. That projector was set by agreement with VASP, so a repeat in VASP isn't wholly independent. "}, "run_times": ["melt and quench of 2 cells with the learned potential PET-MAD, 64 runs (163 atoms): 2,033 to 6,012 s each on 4 vCPUs (AMD EPYC, Intel Xeon).", "r²SCAN relaxation in our DFT code, 127 runs (163 atoms): 137 to 803 s each on 16 vCPUs (AMD EPYC, Intel Xeon).", "HSE06 single point in our DFT code, 4 runs (163 atoms): 498 to 912 s each on 16 vCPUs (AMD EPYC, Intel Xeon)."]}